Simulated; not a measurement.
{"formula": "RbKCeF6", "space_group": "P-31c", "property": "effective masses", "method": {"name": "r²SCAN without spin–orbit coupling or phonons, as the bare bands' conductivity masses, averaged over each edge's carriers at 300 K", "program": "The DFT code and BoltzTraP2 26.3.1", "known_error": "Our tests don't cover masses that fail their checks, or that are from a gap under 0.1 eV."}, "notes": ["Carrier masses, by BoltzTraP2 on the DFT code's bands in r²SCAN without spin–orbit coupling, whose gap is 3.58 eV. They are averaged over the carriers in all of a band edge's valleys at 300 K, with one relaxation time. The figures in these notes are only a guide, and aren't given as values.", "Values are capped at 50 mₑ. A heavier mass is only rough, and the interpolation's noise can make it far too light.", "The remaining notes are on the crystal's structure and ground state.", "The gap of a halide in r²SCAN is typically 25 to 35% too narrow, by our tests."], "caution": "Some of these results are doubtful; see the notes after them.", "structure": {"cell": {"a": 6.642, "c": 10.296}, "sites": [["Rb", "2b", 0, 0, 0], ["K", "2c", "1/3", "2/3", 0.25], ["Ce", "2d", "2/3", "1/3", 0.25], ["F", "12i", 0.0537, 0.3928, 0.6385]], "relaxed_in": "r²SCAN", "starting_structure": "a calculated one from the Alexandria database"}, "values": {"electron_mass_mₑ": null, "hole_mass_mₑ": null}, "ground_state": {"method": "r²SCAN", "program": "dft", "energy_above_hull_meV_per_atom": 75, "magnetic_order": "none"}, "notes_on_the_results": {"notes": ["Electrons, whose edge lies at Γ: over 19000 mₑ in all directions. Their band comes within 0.02 eV of that edge at M, where the gap counts as direct. Their density-of-states mass, with all bands and valleys, is 53 mₑ. Two bands meet at the edge, to within 5 meV.", "Holes, whose edge lies at M: 32.3 mₑ in the ab plane and 21.4 along c, with a harmonic mean of 27.6. Their density-of-states mass, with all bands and valleys, is 24.6 mₑ. At the edge's own wavevector, the next band lies 0.04 eV lower. Among the states within 0.1 eV of the edge, that vertical distance falls to zero.", "The interpolation failed our checks on a uniform k-mesh of 196 points, so these masses are from one of 8,232, with any finer points near the band edges.", "These masses aren't settled, since they fail our usual checks: the electrons' interpolated slopes are too far from the calculated ones."]}, "run_times": {"this_property": ["r²SCAN single point with band energies, 6 runs (18 atoms, 24 k-points): from 13 s (bands at 2 k-points) to 53 s (bands at 28 k-points) on 4 vCPUs (Intel Xeon), summing to 2.9 min.", "r²SCAN single point with band energies, 37 runs (18 atoms, 24 k-points): from 6 s (bands at 50 k-points) to 3.2 min (bands at 866 k-points) on 16 vCPUs, summing to 33 min.", "BoltzTraP2, band interpolation and Boltzmann transport, 3 runs (18 atoms, 20 bands): from 8 s (64 irreducible k-points) to 36 s (1,395 irreducible k-points) on 4 vCPUs (AMD EPYC), summing to 55 s.", "BoltzTraP2, band interpolation and Boltzmann transport, 2 runs (18 atoms, 20 bands): 3.1 min (5,905 irreducible k-points) and 18 min (10,385 irreducible k-points) on 32 vCPUs (Intel Xeon).", "Together these used 20 vCPU-hours."]}}